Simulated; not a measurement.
{"material": "amorphous La₀.₆Lu₀.₄O₁.₅ on monolayer MoS₂", "family": "amorphous insulators on monolayer channels", "design": {"channel": "MoS2", "host": "La", "guest": "Lu", "share": 0.4, "nitrogen": 0}, "what": "one cell of amorphous La₀.₆Lu₀.₄O₁.₅", "formula": "La23Lu15O57", "method": "Quenched from the melt with the learned potential PET-MAD, which also gave the vibrations, and relaxed with its cell in r²SCAN (our DFT code). The gap with vibrations is from one snapshot, so its difference from the gap at rest is noisy. A gap is at Γ. It passes over one filled level for every 20 anions, and up to as many empty ones that are spread over fewer than ten atoms. The optical permittivity is from r²SCAN in VASP.", "check_against_measurements": {"summary": "This method failed its check, against 20 barriers for holes by photoemission on MoS₂ and WS₂ of one or more layers. A change of insulator was 1.31 eV off (root mean square), where 0.5 was allowed and predicting no change gives 1.28. The values were 1.0 eV off, and the worst, one each of TiO₂ and ZnO, 2.5 eV. Three changes of channel on silica were 0.95 eV off, against 0.57. Six conduction edges by internal photoemission were from 0.4 eV too low to 1.4 eV too high. These figures are from before hydrogen was tethered to the anions in the melt. The channel's gap, which the barrier for electrons subtracts, is unchecked, as are the density, the permittivity and the bonds.", "properties": {}}, "caveats": ["By our own rule, a cell is partly crystallised if its cations' strongest Bragg peak is over half a perfect crystal's. Glassy ones have 0.15 to 0.4 of it, and some lie between.", "The hybrid's gaps of these glasses can miss those of real films by about 2 eV either way. Silica's is 9.9 eV against a measured 8.9 (Afanas'ev and Stesmans, 2000)."], "quench_ps": 13.8, "partly_crystallised": false, "density_g_cm3": 7.256, "optical_permittivity_zz": 4.094, "gap_ev": {"r2scan": 3.664, "hse06": 4.748, "dielectric_dependent_pbe0": 5.435, "dielectric_dependent_pbe0_with_vibrations": 5.214}, "cations": {"La": {"anions_around": 6.478, "median_bond_angstrom": 2.483}, "Lu": {"anions_around": 5.867, "median_bond_angstrom": 2.23}}, "largest_force_left_ev_angstrom": 0.058, "structure_from_learned_potential": {"lattice_angstrom": [[11.506, 0.0, 0.0], [0.0, 11.506, 0.0], [0.0, 0.0, 11.506]], "sites_fractional": [["O", 0.9843, 0.3101, 0.1867], ["O", 0.5981, 0.768, 0.637], ["Lu", 0.903, 0.6197, 0.0926], ["La", 0.2061, 0.4195, 0.3527], ["La", 0.2639, 0.151, 0.8546], ["O", 0.5036, 0.6221, 0.326], ["Lu", 0.9457, 0.9559, 0.5725], ["O", 0.4032, 0.0242, 0.2579], ["La", 0.6975, 0.9946, 0.256], ["Lu", 0.5157, 0.9162, 0.7483], ["La", 0.8443, 0.0614, 0.8198], ["La", 0.2761, 0.4289, 0.719], ["O", 0.984, 0.502, 0.9665], ["O", 0.0603, 0.8028, 0.5143], ["La", 0.9551, 0.7644, 0.8322], ["Lu", 0.2727, 0.0425, 0.1237], ["Lu", 0.1754, 0.909, 0.383], ["O", 0.9102, 0.6124, 0.7107], ["O", 0.7878, 0.473, 0.1357], ["O", 0.2385, 0.5351, 0.5291], ["O", 0.3469, 0.9633, 0.8126], ["Lu", 0.0706, 0.5983, 0.6071], ["La", 0.0117, 0.9376, 0.0938], ["O", 0.3889, 0.1738, 0.0476], ["O", 0.4467, 0.2468, 0.8205], ["La", 0.9856, 0.1487, 0.3214], ["O", 0.5807, 0.8475, 0.3818], ["O", 0.6246, 0.8267, 0.1451], ["Lu", 0.6869, 0.889, 0.5354], ["O", 0.63, 0.0084, 0.8728], ["O", 0.1426, 0.7081, 0.7569], ["La", 0.0584, 0.2402, 0.6017], ["La", 0.7293, 0.197, 0.5084], ["Lu", 0.0699, 0.3561, 0.0286], ["Lu", 0.5549, 0.1644, 0.9462], ["O", 0.5421, 0.2835, 0.5365], ["La", 0.3628, 0.4268, 0.034], ["O", 0.3776, 0.7513, 0.7011], ["O", 0.2189, 0.3489, 0.9096], ["Lu", 0.8948, 0.4377, 0.3252], ["La", 0.2091, 0.8841, 0.6723], ["La", 0.3192, 0.7469, 0.9084], ["La", 0.427, 0.1075, 0.4779], ["O", 0.0641, 0.8219, 0.2612], ["O", 0.7696, 0.6721, 0.9714], ["O", 0.6728, 0.5284, 0.7998], ["O", 0.0135, 0.5729, 0.2497], ["O", 0.1402, 0.0763, 0.9982], ["O", 0.0863, 0.0517, 0.491], ["O", 0.5311, 0.3786, 0.1549], ["O", 0.872, 0.0681, 0.1736], ["O", 0.7892, 0.7483, 0.4591], ["O", 0.072, 0.4272, 0.6939], ["La", 0.4097, 0.7099, 0.4962], ["La", 0.8845, 0.4253, 0.8084], ["O", 0.6735, 0.3118, 0.9265], ["O", 0.8911, 0.1342, 0.6372], ["Lu", 0.4833, 0.1995, 0.2133], ["O", 0.8358, 0.7416, 0.2214], ["O", 0.5304, 0.7745, 0.8866], ["O", 0.7261, 0.5239, 0.3795], ["O", 0.8083, 0.9009, 0.6881], ["Lu", 0.6845, 0.8369, 0.9749], ["O", 0.6312, 0.1325, 0.1148], ["O", 0.3219, 0.9209, 0.5082], ["O", 0.5889, 0.1359, 0.3576], ["O", 0.5216, 0.5337, 0.588], ["O", 0.2455, 0.2352, 0.6624], ["O", 0.0439, 0.7413, 0.0224], ["O", 0.9304, 0.2578, 0.9282], ["O", 0.4146, 0.5234, 0.8484], ["O", 0.2822, 0.7515, 0.3339], ["O", 0.7728, 0.3675, 0.6349], ["O", 0.5695, 0.0247, 0.6014], ["La", 0.6419, 0.5114, 0.0043], ["La", 0.5442, 0.4305, 0.3776], ["O", 0.1417, 0.0422, 0.2493], ["O", 0.0322, 0.9539, 0.7479], ["O", 0.2049, 0.4472, 0.1484], ["La", 0.578, 0.361, 0.7162], ["O", 0.804, 0.2727, 0.3401], ["La", 0.4355, 0.8096, 0.2112], ["La", 0.1761, 0.6719, 0.1672], ["Lu", 0.6807, 0.7005, 0.3104], ["La", 0.7599, 0.5823, 0.5787], ["O", 0.8572, 0.9127, 0.9524], ["O", 0.3638, 0.635, 0.0705], ["O", 0.0488, 0.3249, 0.4198], ["O", 0.8152, 0.0074, 0.4367], ["La", 0.7997, 0.26, 0.1024], ["O", 0.9489, 0.5572, 0.473], ["O", 0.3681, 0.2968, 0.3406], ["Lu", 0.5292, 0.6392, 0.7493], ["Lu", 0.9529, 0.7181, 0.3672], ["O", 0.2825, 0.864, 0.081]]}, "structure_after_r2scan": {"lattice_angstrom": [[11.961, -0.109, -0.011], [-0.109, 10.928, 0.025], [-0.011, 0.025, 11.786]], "sites_fractional": [["O", 0.9873, 0.3086, 0.187], ["O", 0.5509, 0.8032, 0.6409], ["Lu", 0.8977, 0.614, 0.0871], ["La", 0.1995, 0.4355, 0.3394], ["La", 0.2885, 0.163, 0.8633], ["O", 0.4915, 0.636, 0.3401], ["Lu", 0.9478, 0.953, 0.5793], ["O", 0.4104, 0.0367, 0.259], ["La", 0.7109, 0.996, 0.2653], ["Lu", 0.5236, 0.9679, 0.761], ["La", 0.8391, 0.0679, 0.8171], ["La", 0.2497, 0.485, 0.7487], ["O", 0.9648, 0.4777, 0.9633], ["O", 0.0464, 0.7898, 0.5101], ["La", 0.9424, 0.7538, 0.8279], ["Lu", 0.2738, 0.0657, 0.1381], ["Lu", 0.1672, 0.9043, 0.3869], ["O", 0.8988, 0.5945, 0.7002], ["O", 0.7876, 0.4626, 0.138], ["O", 0.2242, 0.5534, 0.5202], ["O", 0.3406, 0.953, 0.8046], ["Lu", 0.0484, 0.5883, 0.5895], ["La", 0.0151, 0.9567, 0.0811], ["O", 0.4015, 0.1715, 0.0407], ["O", 0.4809, 0.166, 0.805], ["La", 0.9935, 0.1489, 0.3307], ["O", 0.5777, 0.8824, 0.3917], ["O", 0.6179, 0.8249, 0.1525], ["Lu", 0.6871, 0.8825, 0.5495], ["O", 0.6496, 0.0151, 0.8843], ["O", 0.1164, 0.6822, 0.7437], ["La", 0.1, 0.2273, 0.6088], ["La", 0.7391, 0.1986, 0.514], ["Lu", 0.0808, 0.3354, 0.0288], ["Lu", 0.5741, 0.181, 0.9594], ["O", 0.516, 0.2707, 0.5342], ["La", 0.366, 0.4348, 0.0563], ["O", 0.3446, 0.6915, 0.725], ["O", 0.2296, 0.3706, 0.9201], ["Lu", 0.8687, 0.4435, 0.3086], ["La", 0.2017, 0.8599, 0.6783], ["La", 0.344, 0.773, 0.9237], ["La", 0.4613, 0.064, 0.4622], ["O", 0.0488, 0.8374, 0.2596], ["O", 0.7744, 0.6779, 0.9657], ["O", 0.6662, 0.5392, 0.7768], ["O", 0.0057, 0.5792, 0.2459], ["O", 0.1515, 0.1368, 0.0211], ["O", 0.0909, 0.0412, 0.5006], ["O", 0.5507, 0.3529, 0.0813], ["O", 0.8817, 0.0598, 0.1802], ["O", 0.7703, 0.7418, 0.4543], ["O", 0.0614, 0.4165, 0.6896], ["La", 0.3844, 0.6981, 0.5033], ["La", 0.888, 0.3979, 0.7972], ["O", 0.7048, 0.3043, 0.9009], ["O", 0.9094, 0.1479, 0.6416], ["Lu", 0.5019, 0.2053, 0.204], ["O", 0.8196, 0.7263, 0.2226], ["O", 0.5342, 0.7918, 0.8862], ["O", 0.7024, 0.5077, 0.3741], ["O", 0.8129, 0.8816, 0.6887], ["Lu", 0.6876, 0.8464, 0.9857], ["O", 0.6467, 0.1193, 0.1165], ["O", 0.3138, 0.9064, 0.5118], ["O", 0.6011, 0.1602, 0.3496], ["O", 0.5099, 0.5347, 0.587], ["O", 0.2707, 0.2769, 0.6962], ["O", 0.0319, 0.7464, 0.0205], ["O", 0.9369, 0.2223, 0.9294], ["O", 0.4475, 0.4994, 0.8644], ["O", 0.2695, 0.7491, 0.3238], ["O", 0.7424, 0.3597, 0.6379], ["O", 0.6067, 0.0475, 0.6086], ["La", 0.6495, 0.5023, 0.9715], ["La", 0.5233, 0.4266, 0.4029], ["O", 0.1554, 0.0546, 0.2659], ["O", 0.0377, 0.9425, 0.7481], ["O", 0.1914, 0.4576, 0.1424], ["La", 0.5498, 0.347, 0.7089], ["O", 0.828, 0.2636, 0.3526], ["La", 0.4315, 0.8123, 0.2215], ["La", 0.1636, 0.6848, 0.1591], ["Lu", 0.6688, 0.6948, 0.3126], ["La", 0.752, 0.567, 0.5786], ["O", 0.8605, 0.9213, 0.9547], ["O", 0.363, 0.6508, 0.0833], ["O", 0.093, 0.3068, 0.4303], ["O", 0.8208, 0.0025, 0.4503], ["La", 0.8194, 0.2533, 0.0913], ["O", 0.9264, 0.5467, 0.4601], ["O", 0.3838, 0.3416, 0.2787], ["Lu", 0.5224, 0.6482, 0.7482], ["Lu", 0.9382, 0.7222, 0.3588], ["O", 0.2716, 0.8843, 0.082]]}, "run_times": ["r²SCAN and HSE06 on the channel in our DFT code, 2 runs (3 to 12 atoms): 8 to 30 s each on 16 vCPUs (AMD EPYC, Intel Xeon).", "melt, quench and vibrations of the glass with PET-MAD, 6 runs (95 atoms): 1,756 to 2,484 s each on 4 vCPUs (AMD EPYC).", "r²SCAN relaxation of the glass in our DFT code, 6 runs (95 atoms): 167 to 783 s each on 16 vCPUs (AMD EPYC).", "levels of the glass in our DFT code, once with HSE06 and twice with dielectric-dependent PBE0, 6 runs (95 atoms): 409 to 747 s each on 16 vCPUs (AMD EPYC, Intel Xeon).", "melt and quench of the film with PET-MAD, 16 runs (112 atoms): 1,248 to 2,432 s each on 4 vCPUs (AMD EPYC).", "relaxation of the sheet on the film with PET-MAD and D3, 16 runs (148 atoms): 366 to 640 s each on 4 vCPUs (AMD EPYC).", "r²SCAN+rVV10 relaxation of the stack in our DFT code, 16 runs (148 atoms): 103 to 236 s each on 16 vCPUs (AMD EPYC, Intel Xeon)."]}